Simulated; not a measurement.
{"formula": "CsCrTeO6", "space_group": "P312", "property": "effective masses", "method": {"name": "r²SCAN without spin–orbit coupling or phonons, as the bare bands' conductivity masses, averaged over each edge's carriers at 300 K", "program": "The DFT code and BoltzTraP2 26.3.1"}, "notes": ["A carrier's mass is the harmonic mean over directions.", "The distance to the next band is the least at one k-point, among the states within 0.1 eV of the edge.", "The masses are averaged over magnetic domains.", "The moments are held in their order, which a real crystal may have lost at 300 K. Another order, even of nearly the same energy, can halve or double a heavy mass.", "Values are capped at 50 mₑ. A heavier mass is only rough, and the interpolation's noise can make it far too light.", "The remaining notes are on the crystal's structure and ground state.", "r²SCAN can choose the wrong magnetic order, or give one to a crystal that really has none."], "caution": "Some of these results are doubtful; see the notes after them.", "structure": {"cell": {"a": 5.116, "c": 6.72}, "sites": [["Cs", "1a", 0, 0, 0], ["Cr", "1d", "1/3", "2/3", 0.5], ["Te", "1f", "2/3", "1/3", 0.5], ["O", "6l", 0.0101, 0.4114, 0.6629]], "relaxed_in": "r²SCAN", "starting_structure": "a calculated one from the Alexandria database"}, "values": {"electron_mass_mₑ": 29, "electron_masses_by_direction_mₑ": {"in the ab plane": 27, "along c": 34}, "electron_density_of_states_mass_mₑ": 20, "effective_density_of_conduction_states_at_300_K_per_cm3": 2.2e+21, "distance_to_the_next_conduction_band_of_its_spin_eV": 0.06, "hole_mass_mₑ": 10, "hole_masses_by_direction_mₑ": {"in the ab plane": 7.0, "along c": "over 50"}, "hole_density_of_states_mass_mₑ": 10, "effective_density_of_valence_states_at_300_K_per_cm3": 8.1e+20, "distance_to_the_next_valence_band_of_its_spin_eV": 0.74}, "ground_state": {"method": "r²SCAN", "program": "dft", "energy_above_hull_meV_per_atom": 103, "magnetic_order": "antiferromagnetic"}, "notes_on_the_results": {"notes": ["Holes: 7.03 mₑ in the ab plane and 500 along c, with a harmonic mean of 10.5. Their density-of-states mass, with all bands and valleys, is 10.1 mₑ. At the edge's own wavevector, the next band of its spin lies 0.85 eV lower. Among the states within 0.1 eV of the edge, that vertical distance falls to about 0.74 eV.", "The gap of these bands, 0.98 eV, is well under HSE06's, 2.67, but HSE06 can overstate the gaps of such compounds, so either may be the nearer.", "The magnetic cell is twice as large as the crystal's primitive cell. That folds the bands, so the next band can be the same one, brought from another wavevector.", "The remaining notes are on the crystal's structure and ground state.", "Without a U, the gap in r²SCAN of a compound with moments on an open d shell can be several times too narrow."], "on_the_method": {"known_error": "We have no test on magnets or on bands as narrow as its electrons' and holes', whose masses depend strongly on the functional, and whose real carriers often hop as small polarons."}}, "run_times": {"this_property": ["r²SCAN single point with band energies, 5 runs (18 atoms, 192 k-points, spin-polarised): from 23 s (bands at 1 k-point) to 1.7 min (bands at 320 k-points) on 16 vCPUs (Intel Xeon), summing to 5.2 min.", "BoltzTraP2, band interpolation and Boltzmann transport (18 atoms, 6 bands, 164 irreducible k-points): 6 s on 4 vCPUs (Intel Xeon).", "Together these used 84 vCPU-minutes."]}}